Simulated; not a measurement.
{"formula": "EuCoOS", "space_group": "P6_3mc", "property": "plasma frequency and Fermi velocity", "method": {"name": "r²SCAN", "program": "The DFT code and BoltzTraP2 26.3.1", "known_error": "In our tests on 28 metals, its plasma frequencies missed the measured ones by 13% in the median and were mostly too high, most of all in the magnets Fe and FeSn, at 1.7 and 2.6 times the measured."}, "notes": ["BoltzTraP2 interpolated the bands from 5304 irreducible k-points. The sums over the Fermi surface are at 300 K, without spin–orbit coupling. The plasma frequency is Drude's, unscreened. All electrons are taken to have one mean free path λ, which isn't calculated. Correlations that make electrons heavier are left out.", "r²SCAN puts europium's filled 4f states too high, so the real crystal may be a semiconductor, with no Fermi surface.", "These are the figures of the magnetic order that is given, and can change much with that order.", "The remaining notes are on the crystal's structure and ground state.", "r²SCAN can make the volume of a compound of divalent Eu 5% too small.", "r²SCAN can give a metal moments that are too large, or that the real one lacks, and can choose the wrong order."], "caution": "The crystal's structure or ground state is in some doubt; see the notes after the results.", "values": {"plasma_frequency_eV": 0.62, "rms_fermi_velocity_1e5_m_per_s": 0.83, "resistivity_times_mean_free_path_1e-16_ohm_m2": 136, "lowest_plasma_frequency_eV": 0.59, "highest_plasma_frequency_eV": 0.68, "resistivity_times_mean_free_path_along_best_axis_1e-16_ohm_m2": 126, "resistivity_times_mean_free_path_along_worst_axis_1e-16_ohm_m2": 162, "spin_polarisation_of_current_percent": 100}, "structure": {"cell": {"a": 3.851, "c": 10.724}, "sites": [["Eu", "2b", "1/3", "2/3", 0], ["Co", "2a", 0, 0, 0.2405], ["O", "2a", 0, 0, 0.0652], ["S", "2b", "1/3", "2/3", 0.3079]], "relaxed_in": "r²SCAN", "starting_structure": "a calculated one from the Open Quantum Materials Database"}, "ground_state": {"method": "r²SCAN", "program": "dft", "energy_above_hull_meV_per_atom": 0, "magnetic_order": "ferrimagnetic"}, "notes_on_the_results": {"notes": ["The plasma frequency is 0.59 eV in the ab plane and 0.68 along c, with a root mean square of 0.62.", "The resistivity times λ is 126 × 10⁻¹⁶ Ω m² in the ab plane and 162 along c, with a harmonic mean of 136.", "The mean plasma frequency is 0.62 eV for the majority spin and 0.00 eV for the minority spin, which add in squares. In these sums the two spins have 0.37 and 0.00 states per eV and atom. With one relaxation time, the current's spin polarisation is 100%, in favour of the majority spin.", "The remaining notes are on the crystal's structure and ground state.", "r²SCAN puts europium's filled 4f states too high, which often closes a gap, and then makes its magnetic order unreliable. In that functional the crystal's electrons nearly fill whole bands, so the real one may well be a semiconductor."]}, "run_times": {"this_property": ["r²SCAN single point with band energies, 23 runs (8 atoms, 845 k-points, spin-polarised): from 31 s (bands at 57 k-points) to 62 s (bands at 589 k-points) on 16 vCPUs (Intel Xeon), summing to 18 min.", "BoltzTraP2, band interpolation and Boltzmann transport, 5 runs (8 atoms, 16 bands): from 7 s (57 irreducible k-points) to 40 s (1,872 irreducible k-points) on 4 vCPUs (AMD EPYC), summing to 74 s.", "BoltzTraP2, band interpolation and Boltzmann transport (8 atoms, 16 bands, 5,304 irreducible k-points): 6.9 min on 32 vCPUs (AMD EPYC).", "Together these used 8.5 vCPU-hours."]}}